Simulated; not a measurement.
{"formula": "CaAl2Si2O8", "space_group": "P-1", "property": "point defect", "of": {"defect": "Li on Ca's site", "site": ["Ca", "2i", 0.1892, 0.0816, 0.0767]}, "method": {"name": "DD-RSH-CAM supercell at one k-point, with the atoms held where r²SCAN left them after a search in PBEsol, and corrected for its size", "program": "VASP 6.6.1, with our DFT code for the band gap and the permittivities, and pydefect 0.10.1 for the correction", "known_error": "Four deep acceptors' levels were 0.4 to 1.2 eV deeper than measured."}, "notes": ["Charges from +1 to −1 were calculated, in a supercell of 104 atoms whose images lie 11.4 Å apart. There, at one mean-value k-point, away from Γ, VASP relaxed twelve defect structures with PBEsol, and then, with r²SCAN, the best at each charge that the defect held. A relaxation stops, often at its first step in the second functional, once it is predicted to gain under 4 meV more in the first or 8 meV in the second, and that gain is counted. One that runs out of steps may have up to 50 meV left. The size correction (after Kumagai and Oba) uses a static permittivity of 5.5 to 10.2 by axis. Of two sites it is on the one that is lowest at a charge of −1, by 0.08 eV in PBEsol. Its other charges were started only there, and on another site its levels may differ.", "VASP then ran DD-RSH-CAM on four of the defect's structures and on the perfect cell, with the atoms held. Those are the states that were stable in r²SCAN or might become so, and the hybrid hasn't tested any other charge. The valence-band top is the perfect cell's highest level, moved by r²SCAN's step from its k-point to the true top, and the gap of 9.5 eV is DD-RSH-CAM's by our DFT code. DD-RSH-CAM's share of exact exchange falls from 100% at short range to 40% at long range, which is the inverse of the crystal's electronic permittivity, and is half way between at 0.3 Å.", "This Li has no valence electron left to give once the defect's charge is −1, so at +1 the further holes are on the host's atoms. Only the nearest neighbours are listed, so longer bonds may be left out.", "The remaining notes are on the crystal's structure and ground state.", "The gap in r²SCAN is typically 20 to 30% too narrow, by our tests."], "caution": "Some of these results are doubtful; see the notes after them.", "values": {"host_band_gap_eV": 9.47, "stable_charges": [1, 0, -1], "further_charges_may_be_stable": true, "transition_levels": [{"charges": "+1/0", "above_valence_band_eV": 0.69, "below_conduction_band_eV": 8.78}, {"charges": "0/-1", "above_valence_band_eV": 2.63, "below_conduction_band_eV": 6.84}]}, "structure": {"cell": {"a": 8.149, "b": 8.765, "c": 9.474, "alpha": 89.68, "beta": 82.3, "gamma": 84.89}, "sites": [["Ca", "2i", 0.1892, 0.0816, 0.0767], ["Ca", "2i", 0.2677, 0.4224, 0.5], ["Al", "2i", 0.0238, 0.7778, 0.555], ["Al", "2i", 0.1114, 0.7278, 0.0475], ["Al", "2i", 0.3802, 0.4324, 0.8101], ["Al", "2i", 0.4997, 0.0598, 0.3112], ["Si", "2i", 0.0016, 0.4458, 0.2061], ["Si", "2i", 0.1064, 0.07, 0.706], ["Si", "2i", 0.4044, 0.7607, 0.4459], ["Si", "2i", 0.4762, 0.7462, 0.9544], ["O", "2i", 0.0066, 0.0651, 0.331], ["O", "2i", 0.0088, 0.7002, 0.8982], ["O", "2i", 0.026, 0.12, 0.8703], ["O", "2i", 0.0664, 0.3778, 0.3531], ["O", "2i", 0.089, 0.2071, 0.5901], ["O", "2i", 0.1337, 0.5592, 0.1377], ["O", "2i", 0.1828, 0.4658, 0.7539], ["O", "2i", 0.2282, 0.6983, 0.5108], ["O", "2i", 0.2924, 0.8255, 0.0217], ["O", "2i", 0.295, 0.0102, 0.7122], ["O", "2i", 0.3725, 0.9148, 0.3596], ["O", "2i", 0.3955, 0.2802, 0.9289], ["O", "2i", 0.4329, 0.1314, 0.1536], ["O", "2i", 0.4455, 0.5958, 0.8723], ["O", "2i", 0.4748, 0.2154, 0.4325], ["O", "2i", 0.4974, 0.3887, 0.6414]], "relaxed_in": "r²SCAN", "starting_structure": "a calculated one from the Materials Project"}, "ground_state": {"method": "r²SCAN", "program": "our DFT code", "energy_above_hull_meV_per_atom": 4, "magnetic_order": "none"}, "notes_on_the_results": {"notes": ["As the Fermi level rises through the gap, the defect's charge goes from +1 to 0, then −1. (+1/0) lies 0.69 eV above the valence-band top and 8.78 eV below the conduction-band bottom. (0/−1) lies 2.63 eV above the valence-band top and 6.84 eV below the conduction-band bottom.", "Counting from the valence-band top, the study from r²SCAN's energies, in HSE06's gap of 6.7 eV, has (0/−1) at 1.85 eV. That puts (0/−1) 4.87 eV below HSE06's conduction-band bottom. That study's energy at a charge of 0 isn't plain r²SCAN's, whose self-interaction tends to spread a carrier. The trapped hole's energy is taken from its orbital, as calculated in the same structure without that carrier.", "At a charge of −1, it has 4 O at 1.99 to 2.62 Å, where Ca had 7 O at 2.28 to 2.77 Å (of which 3 O are now 2.84 to 3.43 Å away), and lies 0.8 Å off the site. At a charge of 0, with one unpaired electron and 93% of the atoms' spin on two O, it has 4 O at 2.02 to 2.79 Å, where Ca had 7 O at 2.28 to 2.77 Å (of which 3 O are now 3.17 to 3.35 Å away), and lies 0.8 Å off the site. At a charge of +1, it has 5 O at 2.12 to 2.39 Å, where Ca had 7 O at 2.28 to 2.77 Å (of which 2 O are now 3.02 to 3.21 Å away), and lies 0.4 Å off the site, and one O atom has moved 1.4 Å off its site, and two O have formed a bond of 1.57 Å.", "At a charge of +1, DD-RSH-CAM leaves a force of 1.9 eV/Å, net of any in the perfect cell, on an atom, so that state might gain up to some tenths of an eV by relaxing. With self-interaction taken out, the study in r²SCAN traps a hole 1.85 eV from the valence-band top, at a charge of 0. Methods can differ by half an eV or more on such a carrier, even on one structure.", "No starting structure put a second hole into the first one's distortion, so a state with two may lie lower than any here, which would deepen its level or add one.", "In the study in r²SCAN, the last hole at a charge of +1 is bound hardly more deeply, if at all, than one that traps itself in the perfect crystal, which gains 1.08 eV with its self-interaction avoided. So it may belong or pass to the host, and that charge may not be stable. In our tests on nine oxides of Zn, Cd or main-group metals, DD-RSH-CAM's gap was always wider than the measured one, by 0.7 eV on average. So this gap may be too wide, and levels may lie nearer one edge or both than is given.", "Another form of this crystal is 4 meV per atom lower, so this one may be unstable to a distortion that this supercell can't hold."]}, "run_times": {"this_property": ["Our DFT code, r²SCAN DFPT permittivity and Born charges with their ground state (52 atoms, 16 k-points, further k-points of its own for the field's response): 5 s on one H100 GPU.", "Our DFT code, RPA@r²SCAN dielectric matrix at one q-point with its ground state (52 atoms, 1 k-point, 2,786 empty bands, 100 eV screening cutoff): 86 s on 16 vCPUs (AMD EPYC).", "Our DFT code, DD-RSH-CAM single point (52 atoms, 12 k-points): 2.4 min on 32 vCPUs (AMD EPYC).", "Our DFT code, r²SCAN single point (52 atoms, 16 k-points): 9 s on 16 vCPUs (AMD EPYC).", "Our DFT code, HSE06 single point (52 atoms, 12 k-points): 2.5 min on 32 vCPUs (AMD EPYC).", "Our DFT code, r²SCAN single point with band energies (52 atoms, 36 k-points, bands at 4 k-points): 17 s on 16 vCPUs (AMD EPYC).", "Our DFT code, r²SCAN DFPT Γ-point phonons, permittivity and Born charges with their ground state (52 atoms, 16 k-points, further k-points of its own for the field's response): 9 s on one H100 GPU.", "pydefect, finite-size charge corrections, 29 runs: 2 to 4 s each on 4 vCPUs, summing to 84 s.", "Its runs, timed or not, include those on the perfect crystal, and the semilocal search for the defect's structures."]}}